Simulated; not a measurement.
{"material": "amorphous Ge₄₀Ga₂₅Se₃₅", "family": "infrared chalcogenide glasses", "design": {"base": "Se", "second": "Ge", "second_percent": 40, "third": "Ga", "third_percent": 25, "fourth": null, "fourth_percent": 0}, "nominal_atomic_percent": {"Ga": 25.0, "Ge": 40.0, "Se": 35.0}, "method": "One cell of this glass, which learned potentials quenched from the melt and DFT then relaxed. One cell's values scatter about the glass's. The melts were cooled under a load, which was chosen to bring six trial glasses near their measured densities. So fast a quench leaves more disorder than a real glass has, and the composition may really crystallise or unmix. VASP then calculated the cells in r²SCAN+rVV10 at one k-point, without spin. A cell counts as relaxed if no force is over 0.15 eV/Å. A learned potential proposes how the ions follow a strain or a field, and directions in which it slides are pinned. That can leave one cell's modulus a fifth too high. The moduli are Voigt's averages, an upper bound. Neighbours are counted within 0.4 Å of the sum of their covalent radii but not across four-membered rings, and their means are over the atoms. The mean bond length averages each kind of bond's median. The formation energy is from the elements' crystals and molecules, whose runs had their own cutoff and k-meshes, with no correction. The electrons' responses are plain r²SCAN's. The spectrum is of independent electrons on a finer mesh, with the empty bands raised by HSE06's shift. Tauc's line is fitted where α is 100,000 to 400,000 per cm. The index is at 1550 nm, from that spectrum alone. The index leaves out the defects' absorption, below the Tauc gap or under 0.25 eV in r²SCAN. A nearly gapless cell's index can be a fifth from the others'.", "check_against_measurements": {"summary": "Against measurements on chalcogenide films and glasses, this method's mean error, and its root-mean-square error in a change, were: density 3% low and 4% (32 cases, and 1 with no value); Young's modulus 14% low and 20% (32 cases); index 7% high and 11% (18 cases); dielectric constant κ 4% high and 24% (8 cases, and 2 with no value); Tauc gap 22% low and 29% (27 cases). Over amorphous materials of all sorts, they were 1% high and 2% for 50 bond lengths, and 1% high and 13% for 53 coordination numbers. Between like materials the Tauc gap did no better than predicting no change. There were too few cases to judge dielectric constant κ. No formation energy or thermal conductivity was compared.", "properties": {"density": {"bar": "met", "least_change_taken_as_resolved": "10%"}, "Young's modulus": {"bar": "missed, with an error in a change of 20%, against a bar of 13% and 44% for predicting no change", "least_change_taken_as_resolved": "22%"}, "refractive index": {"bar": "missed, with an error in a change of 11%, against a bar of 3.5% and 22% for predicting no change", "least_change_taken_as_resolved": "13%"}, "mean bond length": {"bar": "missed, with an error in a change of 2.7% among films, against a bar of 2% and 22% for predicting no change", "least_change_taken_as_resolved": "4%"}, "mean coordination number": {"bar": "missed, with an error in a change of 13% (15% among films), against a bar of 10% and 69% for predicting no change", "least_change_taken_as_resolved": "17%"}}, "failed": {"Tauc gap, between like materials": "an error in a change of 29%, against a bar of 9% and 24% for predicting no change"}}, "atoms_in_the_cell": {"Ga": 24, "Ge": 39, "Se": 34}, "density_g_per_cm3": 5.02, "youngs_modulus_gpa": 61.237, "mean_coordination": 3.526, "mean_bond_length_angstrom": 2.469, "formation_energy_ev_per_atom": -0.223, "static_dielectric_constant": 15.538, "refractive_index": 3.611, "tauc_gap_ev": 1.073, "bulk_modulus_gpa": 41.281, "shear_modulus_gpa": 24.441, "electronic_dielectric_constant": 11.132, "hse06_gap_between_levels_at_gamma_ev": 1.423, "failures": [], "structure_from_the_learned_potential": {"cubic_cell_side_angstrom": 13.409, "positions_angstrom": {"Ga": [[2.453, 3.787, 7.029], [1.305, 8.553, 8.759], [6.934, 3.619, 5.493], [10.628, 5.224, 4.911], [6.908, 13.25, 12.42], [12.567, 12.738, 4.678], [5.39, 9.695, 1.42], [6.229, 2.103, 2.242], [12.541, 10.178, 1.859], [8.816, 0.655, 5.07], [7.495, 1.021, 8.744], [3.924, 12.342, 10.561], [4.281, 5.154, 7.918], [7.864, 10.755, 9.67], [12.561, 2.788, 7.838], [1.492, 2.063, 9.845], [9.899, 4.906, 9.187], [11.708, 3.591, 11.507], [0.125, 11.41, 11.676], [10.688, 6.045, 13.255], [7.999, 10.418, 4.372], [0.103, 1.939, 11.797], [7.657, 6.746, 7.772], [4.066, 13.182, 6.606]], "Ge": [[4.49, 12.144, 4.37], [12.877, 3.21, 1.78], [10.821, 0.061, 0.372], [2.442, 11.756, 12.449], [8.879, 12.035, 0.011], [13.215, 8.427, 6.797], [5.795, 11.963, 2.225], [8.648, 2.091, 2.98], [5.296, 4.951, 10.174], [4.288, 9.701, 4.857], [1.598, 4.848, 5.034], [12.083, 6.64, 3.405], [4.781, 9.382, 7.284], [3.877, 1.362, 10.066], [0.246, 3.02, 4.045], [2.408, 12.509, 3.013], [9.85, 9.818, 12.708], [10.811, 8.644, 2.76], [6.922, 8.021, 0.531], [3.04, 9.765, 0.357], [2.822, 0.086, 0.784], [1.256, 2.029, 0.492], [5.345, 2.877, 11.503], [5.218, 3.704, 0.557], [1.108, 0.733, 4.418], [4.657, 6.677, 11.885], [2.164, 1.312, 6.536], [10.576, 2.323, 1.374], [1.687, 6.11, 0.675], [12.72, 5.596, 1.241], [5.291, 0.4, 0.779], [5.334, 6.157, 0.798], [3.402, 6.649, 2.343], [1.55, 10.204, 2.307], [0.625, 7.119, 4.853], [11.851, 10.485, 7.589], [2.421, 8.451, 3.758], [9.377, 7.932, 0.808], [2.486, 7.718, 12.382]], "Se": [[0.336, 10.765, 5.873], [9.668, 3.758, 13.06], [9.633, 9.317, 10.401], [10.682, 12.882, 5.99], [7.2, 9.215, 7.692], [9.018, 12.663, 8.961], [5.248, 1.495, 8.039], [0.365, 10.849, 9.326], [8.519, 4.465, 3.78], [0.8, 4.267, 8.784], [6.223, 8.747, 3.817], [5.378, 2.119, 4.499], [8.278, 12.017, 2.393], [8.47, 2.406, 6.905], [6.054, 11.33, 11.239], [11.357, 5.973, 10.837], [2.712, 3.94, 13.276], [7.251, 12.246, 5.688], [11.984, 13.379, 11.643], [7.528, 1.837, 11.098], [0.842, 7.346, 10.766], [7.69, 5.673, 9.945], [12.287, 9.652, 12.88], [11.685, 3.051, 5.557], [6.47, 8.176, 11.594], [10.027, 6.309, 7.162], [3.717, 11.345, 8.225], [10.661, 2.644, 9.355], [6.033, 5.779, 6.271], [0.359, 0.692, 8.064], [3.586, 4.753, 3.731], [12.341, 12.621, 2.04], [3.731, 7.702, 8.58], [9.889, 9.126, 4.9]]}}, "structure_relaxed_by_dft": {"cubic_cell_side_angstrom": 13.349, "positions_angstrom": {"Ga": [[2.468, 3.787, 6.979], [1.323, 8.515, 8.705], [6.895, 3.623, 5.499], [10.561, 5.191, 4.893], [6.857, 13.153, 12.349], [12.542, 12.696, 4.709], [5.302, 9.716, 1.275], [6.188, 2.038, 2.299], [12.447, 10.16, 1.88], [8.825, 0.647, 5.127], [7.473, 1.038, 8.734], [3.86, 12.302, 10.464], [4.285, 5.126, 7.909], [7.805, 10.666, 9.639], [12.506, 2.752, 7.799], [1.473, 2.103, 9.821], [9.831, 4.778, 9.102], [11.636, 3.581, 11.471], [0.075, 11.33, 11.561], [10.598, 6.053, 13.167], [7.965, 10.379, 4.417], [0.077, 1.944, 11.76], [7.676, 6.72, 7.741], [4.121, 13.153, 6.519]], "Ge": [[4.443, 12.045, 4.311], [12.771, 3.208, 1.799], [10.765, 0.057, 0.358], [2.379, 11.696, 12.338], [8.834, 11.985, 0.001], [13.215, 8.369, 6.733], [5.768, 11.911, 2.216], [8.62, 2.043, 3.018], [5.281, 4.884, 10.17], [4.308, 9.62, 4.839], [1.633, 4.814, 4.972], [12.008, 6.582, 3.368], [4.806, 9.333, 7.253], [3.857, 1.392, 10.078], [0.239, 3.013, 4.024], [2.392, 12.433, 2.97], [9.805, 9.78, 12.653], [10.744, 8.609, 2.759], [6.848, 8.031, 0.502], [2.942, 9.71, 0.34], [2.786, 0.079, 0.75], [1.235, 2.034, 0.515], [5.332, 2.848, 11.552], [5.15, 3.694, 0.681], [1.146, 0.735, 4.376], [4.639, 6.64, 11.838], [2.221, 1.318, 6.481], [10.492, 2.297, 1.365], [1.664, 6.102, 0.659], [12.642, 5.577, 1.187], [5.254, 0.422, 0.757], [5.329, 6.159, 0.818], [3.39, 6.658, 2.297], [1.497, 10.155, 2.323], [0.617, 7.059, 4.781], [11.755, 10.35, 7.48], [2.421, 8.405, 3.74], [9.296, 7.906, 0.831], [2.456, 7.673, 12.275]], "Se": [[0.375, 10.697, 5.723], [9.567, 3.77, 13.035], [9.627, 9.282, 10.341], [10.717, 12.874, 6.093], [7.245, 9.179, 7.618], [8.969, 12.597, 9.015], [5.236, 1.562, 8.046], [0.33, 10.82, 9.19], [8.464, 4.453, 3.744], [0.765, 4.304, 8.694], [6.267, 8.693, 3.797], [5.333, 2.092, 4.569], [8.252, 11.97, 2.422], [8.46, 2.444, 6.91], [5.966, 11.234, 11.177], [11.256, 5.932, 10.767], [2.652, 3.94, 13.196], [7.264, 12.214, 5.756], [11.896, 13.321, 11.553], [7.516, 1.836, 11.099], [0.773, 7.32, 10.696], [7.675, 5.609, 9.909], [12.229, 9.586, 12.831], [11.61, 3.003, 5.522], [6.478, 8.092, 11.472], [10.062, 6.258, 7.15], [3.714, 11.321, 8.124], [10.633, 2.538, 9.35], [6.002, 5.789, 6.254], [0.421, 0.686, 8.023], [3.63, 4.735, 3.649], [12.318, 12.621, 2.017], [3.753, 7.698, 8.592], [9.893, 9.109, 4.92]]}}, "run_times": ["melt and quench on a learned NEP in LAMMPS, and an anneal on PET-MAD-S 1.6, 6 runs (97 to 103 atoms): 1,288 to 1,417 s each on 4 vCPUs (AMD EPYC).", "r²SCAN+rVV10 relaxation in VASP, 6 runs (97 to 103 atoms): 234 to 1,193 s each on 16 vCPUs (AMD EPYC).", "r²SCAN response to a field in VASP, 4 runs (97 to 103 atoms): 1,047 to 2,219 s each on 16 vCPUs (AMD EPYC, Intel Xeon).", "r²SCAN+rVV10 force constants in VASP, 4 runs (97 to 103 atoms): 448 to 628 s each on 16 vCPUs (AMD EPYC, Intel Xeon).", "r²SCAN+rVV10 elastic constants in VASP, 6 runs (97 to 103 atoms): 528 to 1,800 s each on 16 vCPUs (AMD EPYC, Intel Xeon).", "HSE06 levels in VASP, 4 runs (97 to 103 atoms): 138 to 219 s each on 16 vCPUs (AMD EPYC, Intel Xeon).", "r²SCAN optical spectrum in VASP, 4 runs (97 to 103 atoms): 308 to 849 s each on 16 vCPUs (AMD EPYC, Intel Xeon)."]}